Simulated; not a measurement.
{"subject": "A step of wet etching: the Si–O bond of Si(OSiH₃)F₂–OSiH₃, attacked in water by HF, with 3 further water molecules", "context": "The cluster is a free molecule that stands for one site of SiO₂, with no lattice to hold it. The etchant is met in dilute HF. Clusters and etchants are crossed systematically, so this needn't be a workable etch, and one step's rate isn't a film's etch rate.", "cluster_smiles": "F[Si:1](F)(O[SiH3])[O:2][SiH3]", "etchant_smiles": "[FH:3]", "numbered_atoms": "1 is the centre, 2 leaves it, and 3 or an atom like it attacks. Protons on N, O, S and halogens are free to move, so the names are of the starting forms.", "total_charge": 0, "method": {"search": "A learned potential (OrbMol-v2), with a correction for the solvent that we fitted to DFT, searched at random for the complexes, intermediates and saddles, with protons passing directly or by way of the other molecules. It kept only paths on which the named etchant breaks the named bond, though a water may bind the centre too, and which leave the cluster's other bonds whole. So an attack by another of the molecules, on another bond or on a capping group may be faster. Most of that search ran on a quicker network that we taught to copy the potential, which then refined the lowest. All structures are closed shells, so no path by way of radicals, or of the solid's own electrons and holes, was searched.", "structures_and_vibrations": "B3LYP-D4 in PySCF, in a C-PCM continuum of water with SMD's radii (but at least 2 Å for metals), then converged the lowest candidates, followed each saddle downhill to both its ends by relaxations in short steps, and gave the vibrations, by differences of its forces. Its basis is def2-SVP on H to F, and def2-TZVP on heavier atoms without the main groups' f functions, with diffuse functions on N, chalcogens and halogens. Every structure, vibration and energy here is from DFT or beyond. ", "energies": "Final energies are single points by PySCF, in the def2-TZVPD basis with density fitting, in SMD's continuum of water at 25 °C, with SMD18's radii for Br and I and at least 2 Å for each metal. Elements past Kr have def2's scalar-relativistic core potentials, and there is no other relativity, no spin–orbit coupling and no counterpoise correction. The second continuum is C-PCM, with 1.2 times the van der Waals radii (1.32 Å for H, and at least 2.4 Å for metals) and no surface tensions. The values in a vacuum are on the same structures. There most ions with two or more negative charges don't bind their last electrons, which only the basis holds in. CCSD(T) is a composite estimate of its basis limit in a vacuum, with ωB97M-V's solvation energy added: Hartree–Fock in quadruple zeta, MP2's correlation extrapolated from triple and quadruple zeta (both by PySCF), and Psi4's DLPNO-CCSD(T) less its local MP2 in triple zeta, with its normal cut-offs, but for a tight one on pairs and looser ones on triples. The bases are jun-cc-pV(n+d)Z for H, B to F and Al to Cl, cc-pwCVnZ for the d block, and aug-cc-pwCVnZ less its highest diffuse shell for the heavier p block, with core potentials from Cu on. The d block's outer cores and the heavier p block's d shells are correlated, and other cores are frozen. On 14 small reactions of ours, the local approximation was 0.014 eV (0.6% of their mean size) from canonical CCSD(T) on average, and at most 0.04 eV (3%), and bound every complex a little too weakly.", "charges_and_bond_orders": "Charges, Wiberg's bond orders (both in intrinsic atomic orbitals) and frontier levels are ωB97M-V's in SMD. Atoms are numbered by their lines in that point's own structure, and angles are in degrees.", "free_energies": "A free energy adds to each method's energy the zero-point and thermal terms of a rigid rotor and harmonic oscillator, with Grimme's free-rotor entropy for soft modes, at 1 mol/L. Each state is the lowest arrangement that was found for it, with no symmetry number or entropy of conformers, so values are for one bond. Changes of conformer and of hydrogen bonds, the moves of protons away from an intermediate's centre or within the reactants' and products' complexes, and a metal's uptake of water are all taken to be fast.", "barriers_and_rates": "The barrier is the largest rise in free energy along the path, from the separate reactants, their complex, or any intermediate that is reached before that rise's top. B3LYP-D4, with estimated thermal terms, judges which minima off the path are so reached. But where such a minimum seemed deep enough to raise the barrier, and its way in lay within about 30 kJ/mol of that top, ωB97M-V at 25 °C settles it for all methods. Every method's barrier is along the path that is lowest by ωB97M-V, which needn't be its own lowest. Rates are Eyring's, with no tunnelling or recrossing. The continuum is that of pure water at 25 °C at every temperature, which is a rough stand-in for a hot or concentrated bath, and its own entropy is counted in the energy. Bringing molecules together costs a gas's entropy here, so a barrier from the separate reactants probably grows too fast with temperature, by roughly 15 kJ/mol in 100 K, and these rates give no reliable activation energy."}, "known_errors": "These calculations missed their check against measurements, in every method. On 31 measured rates of molecules in water, ωB97M-V's barriers are 13 kJ/mol (17%) off on average, which is over a hundredfold in rate. It orders 49 of 53 clearly different pairs of molecules' rates rightly, but its differences are about as far off as the measured ones are large. Against 19 etch rates of Si, Ge and their compounds, each taken as one site's barrier, it's 27 kJ/mol (30%) off, and orders only 16 of 21 clear pairs rightly, so it doesn't predict selectivities. Its 22 activation energies are 30 kJ/mol (51%) too low on average. No molecule tested an oxidation, fluoride's attack on Si, or any bond of Si or Ge but Si–O, and nothing tested HfO₂, ZrO₂, a low-k film or any III–V compound but AlN. For Si–O bonds, ωB97M-V's barriers are 13 kJ/mol (19%) too high on average for four methylsiloxanes with H₃O⁺ and OH⁻, but 30 (30%) too low against six etch rates of silica. In our own tests, three new searches in place of the one, with an earlier and less thorough way of following them up, moved 102 barriers by 4 kJ/mol (6%) on average, 13 of them by over 10, and by at most 26. Converging and vibrating the structures again in a triple-zeta basis on every atom moved 21 smaller cases' barriers by 1.2 kJ/mol (1.4%) on average, and by at most 4. The forces leave out the grid's response. Adding it, on a finer grid, moved 34 structures' free energies by 0.3 kJ/mol on average (0.4% of a typical barrier), and by at most 3.", "separate_reactants": {"about": "The zero of every level is the cluster alone at 1 mol/L, and the etchant together with its waters at 1 mol/L, each in the continuum.", "cluster": {"centre": "Si2", "centre's_charge": 2.09, "centre's_neighbours": [{"atoms": "Si2–O6", "group": "O(Si), which leaves", "length_ang": 1.59, "bond_order": 0.78, "charge": -1.02, "hydrogen_bonds_accepted": 0}, {"atoms": "Si2–F1", "group": "F", "length_ang": 1.597, "bond_order": 0.64, "charge": -0.58, "hydrogen_bonds_accepted": 0, "angle_from_the_leaving_atom": 109}, {"atoms": "Si2–F3", "group": "F", "length_ang": 1.596, "bond_order": 0.64, "charge": -0.58, "hydrogen_bonds_accepted": 0, "angle_from_the_leaving_atom": 109}, {"atoms": "Si2–O4", "group": "O(Si)", "length_ang": 1.589, "bond_order": 0.78, "charge": -1.02, "hydrogen_bonds_accepted": 0, "angle_from_the_leaving_atom": 115}], "highest_filled_eV": -11.351, "lowest_empty_eV": 0.655, "imaginary_modes_counted_as_real_per_cm": ["36i"]}, "etchant_with_its_waters": {"molecules": "HF + 3 H₂O", "highest_filled_eV": -11.694}}, "mechanism": "associative: the centre takes a new group, and the bond breaks afterwards", "lowest_path_found": [{"point": "the reactants' complex", "molecules": "Si₃H₆O₂F₂ + HF + 3 H₂O", "free_energy_at_25_C_kJ_per_mol": {"ωB97M-V": 24.1, "PBE0-D3(BJ)": 27.1, "r²SCAN-D4": 20.9, "LC-ωPBE-D3(BJ)": 26.5, "CCSD(T)": 28.8, "ωB97M-V in C-PCM": 32.8}, "energy_without_thermal_terms_by_ωB97M-V_kJ_per_mol": -30.2, "centre": "Si2", "centre's_charge": 2.07, "centre's_neighbours": [{"atoms": "Si2–O6", "group": "O(Si), which leaves", "length_ang": 1.591, "bond_order": 0.78, "charge": -1.01, "hydrogen_bonds_accepted": 0}, {"atoms": "Si2–F1", "group": "F", "length_ang": 1.599, "bond_order": 0.64, "charge": -0.58, "hydrogen_bonds_accepted": 0, "angle_from_the_leaving_atom": 108}, {"atoms": "Si2–F3", "group": "F", "length_ang": 1.596, "bond_order": 0.64, "charge": -0.57, "hydrogen_bonds_accepted": 0, "angle_from_the_leaving_atom": 111}, {"atoms": "Si2–O4", "group": "O(Si)", "length_ang": 1.593, "bond_order": 0.77, "charge": -1.01, "hydrogen_bonds_accepted": 0, "angle_from_the_leaving_atom": 116}], "imaginary_modes_counted_as_real_per_cm": ["3i"]}, {"point": "saddle 1", "what": "Between the two ends of its descents, Si2–F8 forms, H18 moves from F8 to O9 and H20 moves from O9 to O10.", "unstable_mode_per_cm": "223i", "that_mode_mostly_changes": ["Si2–F8", "F8–H18", "O9–H18"], "free_energy_at_25_C_kJ_per_mol": {"ωB97M-V": 39.7, "PBE0-D3(BJ)": 46.0, "r²SCAN-D4": 35.2, "LC-ωPBE-D3(BJ)": 43.8, "CCSD(T)": 53.0, "ωB97M-V in C-PCM": 49.2}, "energy_without_thermal_terms_by_ωB97M-V_kJ_per_mol": -20.7, "centre": "Si2", "centre's_charge": 2.02, "centre's_neighbours": [{"atoms": "Si2–O6", "group": "O(Si), which leaves", "length_ang": 1.622, "bond_order": 0.73, "charge": -1.01, "hydrogen_bonds_accepted": 1}, {"atoms": "Si2–F1", "group": "F", "length_ang": 1.604, "bond_order": 0.63, "charge": -0.57, "hydrogen_bonds_accepted": 0, "angle_from_the_leaving_atom": 115}, {"atoms": "Si2–F3", "group": "F", "length_ang": 1.626, "bond_order": 0.59, "charge": -0.6, "hydrogen_bonds_accepted": 0, "angle_from_the_leaving_atom": 100}, {"atoms": "Si2–O4", "group": "O(Si)", "length_ang": 1.607, "bond_order": 0.76, "charge": -1.01, "hydrogen_bonds_accepted": 0, "angle_from_the_leaving_atom": 120}, {"atoms": "Si2–F8", "group": "F", "length_ang": 2.281, "bond_order": 0.17, "charge": -0.6, "hydrogen_bonds_accepted": 1, "angle_from_the_leaving_atom": 81}], "other_changing_bonds": [{"atoms": "F8–H18", "length_ang": 1.237, "bond_order": 0.32}, {"atoms": "O9–H18", "length_ang": 1.123, "bond_order": 0.51}, {"atoms": "O9–H20", "length_ang": 1.032, "bond_order": 0.64}, {"atoms": "O10–H20", "length_ang": 1.522, "bond_order": 0.2}]}, {"point": "intermediate 1", "what": "an adduct", "molecules": "Si₃H₆O₂F₃⁻ + H₃O⁺ + 2 H₂O", "free_energy_at_25_C_kJ_per_mol": {"ωB97M-V": 19.8, "PBE0-D3(BJ)": 24.1, "r²SCAN-D4": 12.2, "LC-ωPBE-D3(BJ)": 22.6, "CCSD(T)": 31.5, "ωB97M-V in C-PCM": 32.3}, "energy_without_thermal_terms_by_ωB97M-V_kJ_per_mol": -51.5, "centre": "Si2", "centre's_charge": 2.0, "centre's_neighbours": [{"atoms": "Si2–O6", "group": "O(Si), which leaves", "length_ang": 1.671, "bond_order": 0.66, "charge": -1.0, "hydrogen_bonds_accepted": 1}, {"atoms": "Si2–F1", "group": "F", "length_ang": 1.639, "bond_order": 0.6, "charge": -0.6, "hydrogen_bonds_accepted": 0, "angle_from_the_leaving_atom": 120}, {"atoms": "Si2–F3", "group": "F", "length_ang": 1.685, "bond_order": 0.52, "charge": -0.64, "hydrogen_bonds_accepted": 0, "angle_from_the_leaving_atom": 91}, {"atoms": "Si2–O4", "group": "O(Si)", "length_ang": 1.671, "bond_order": 0.66, "charge": -1.0, "hydrogen_bonds_accepted": 1, "angle_from_the_leaving_atom": 120}, {"atoms": "Si2–F8", "group": "F", "length_ang": 1.722, "bond_order": 0.48, "charge": -0.62, "hydrogen_bonds_accepted": 0, "angle_from_the_leaving_atom": 91}]}, {"point": "saddle 2", "what": "Between the two ends of its descents, H24 moves from O11 to O6.", "unstable_mode_per_cm": "284i", "that_mode_mostly_changes": ["O11–H24", "O6–H24"], "free_energy_at_25_C_kJ_per_mol": {"ωB97M-V": 32.3, "PBE0-D3(BJ)": 37.2, "r²SCAN-D4": 26.3, "LC-ωPBE-D3(BJ)": 35.0, "CCSD(T)": 41.0, "ωB97M-V in C-PCM": 38.0}, "energy_without_thermal_terms_by_ωB97M-V_kJ_per_mol": -26.7, "note": "By ωB97M-V, with the thermal terms, it lies under a neighbouring minimum, and so is no barrier from that side.", "centre": "Si2", "centre's_charge": 2.01, "centre's_neighbours": [{"atoms": "Si2–O6", "group": "OH(Si), which leaves", "length_ang": 1.82, "bond_order": 0.46, "charge": -0.89, "hydrogen_bonds_accepted": 0}, {"atoms": "Si2–F1", "group": "F", "length_ang": 1.626, "bond_order": 0.61, "charge": -0.59, "hydrogen_bonds_accepted": 0, "angle_from_the_leaving_atom": 88}, {"atoms": "Si2–F3", "group": "F", "length_ang": 1.626, "bond_order": 0.61, "charge": -0.59, "hydrogen_bonds_accepted": 0, "angle_from_the_leaving_atom": 88}, {"atoms": "Si2–O4", "group": "O(Si)", "length_ang": 1.634, "bond_order": 0.7, "charge": -1.01, "hydrogen_bonds_accepted": 0, "angle_from_the_leaving_atom": 89}, {"atoms": "Si2–F8", "group": "F", "length_ang": 1.695, "bond_order": 0.52, "charge": -0.6, "hydrogen_bonds_accepted": 1, "angle_from_the_leaving_atom": 177}], "other_changing_bonds": [{"atoms": "O6–H24", "length_ang": 1.149, "bond_order": 0.47}, {"atoms": "O11–H24", "length_ang": 1.276, "bond_order": 0.36}]}, {"point": "intermediate 2", "what": "an adduct", "molecules": "Si₃H₇O₂F₃ + 3 H₂O", "free_energy_at_25_C_kJ_per_mol": {"ωB97M-V": 35.4, "PBE0-D3(BJ)": 39.0, "r²SCAN-D4": 32.4, "LC-ωPBE-D3(BJ)": 37.2, "CCSD(T)": 42.8, "ωB97M-V in C-PCM": 40.9}, "energy_without_thermal_terms_by_ωB97M-V_kJ_per_mol": -28.6, "centre": "Si2", "centre's_charge": 2.03, "centre's_neighbours": [{"atoms": "Si2–O6", "group": "OH(Si), which leaves", "length_ang": 1.843, "bond_order": 0.44, "charge": -0.86, "hydrogen_bonds_accepted": 0}, {"atoms": "Si2–F1", "group": "F", "length_ang": 1.671, "bond_order": 0.55, "charge": -0.62, "hydrogen_bonds_accepted": 0, "angle_from_the_leaving_atom": 179}, {"atoms": "Si2–F3", "group": "F", "length_ang": 1.621, "bond_order": 0.61, "charge": -0.59, "hydrogen_bonds_accepted": 0, "angle_from_the_leaving_atom": 88}, {"atoms": "Si2–O4", "group": "O(Si)", "length_ang": 1.637, "bond_order": 0.69, "charge": -1.02, "hydrogen_bonds_accepted": 0, "angle_from_the_leaving_atom": 87}, {"atoms": "Si2–F8", "group": "F", "length_ang": 1.633, "bond_order": 0.59, "charge": -0.57, "hydrogen_bonds_accepted": 1, "angle_from_the_leaving_atom": 88}]}, {"point": "saddle 3", "what": "Between the two ends of its descents, Si2–O6 breaks.", "unstable_mode_per_cm": "152i", "that_mode_mostly_changes": ["Si2–O6"], "free_energy_at_25_C_kJ_per_mol": {"ωB97M-V": 42.0, "PBE0-D3(BJ)": 50.4, "r²SCAN-D4": 43.1, "LC-ωPBE-D3(BJ)": 49.0, "CCSD(T)": 48.2, "ωB97M-V in C-PCM": 46.6}, "energy_without_thermal_terms_by_ωB97M-V_kJ_per_mol": -17.8, "centre": "Si2", "centre's_charge": 2.07, "centre's_neighbours": [{"atoms": "Si2–O6", "group": "OH(Si), which leaves", "length_ang": 2.258, "bond_order": 0.22, "charge": -0.87, "hydrogen_bonds_accepted": 0}, {"atoms": "Si2–F1", "group": "F", "length_ang": 1.624, "bond_order": 0.6, "charge": -0.6, "hydrogen_bonds_accepted": 0, "angle_from_the_leaving_atom": 175}, {"atoms": "Si2–F3", "group": "F", "length_ang": 1.6, "bond_order": 0.64, "charge": -0.57, "hydrogen_bonds_accepted": 0, "angle_from_the_leaving_atom": 81}, {"atoms": "Si2–O4", "group": "O(Si)", "length_ang": 1.6, "bond_order": 0.77, "charge": -1.01, "hydrogen_bonds_accepted": 0, "angle_from_the_leaving_atom": 84}, {"atoms": "Si2–F8", "group": "F", "length_ang": 1.602, "bond_order": 0.63, "charge": -0.57, "hydrogen_bonds_accepted": 0, "angle_from_the_leaving_atom": 79}]}, {"point": "the products' complex", "molecules": "Si₂H₄O₂F₃⁻ + SiH₄O + H₃O⁺ + H₂O", "free_energy_at_25_C_kJ_per_mol": {"ωB97M-V": 28.1, "PBE0-D3(BJ)": 29.7, "r²SCAN-D4": 20.2, "LC-ωPBE-D3(BJ)": 29.7, "CCSD(T)": 38.7, "ωB97M-V in C-PCM": 39.7}, "energy_without_thermal_terms_by_ωB97M-V_kJ_per_mol": -39.0, "centre": "Si2", "centre's_charge": 2.01, "centre's_neighbours": [{"atoms": "Si2–O6", "group": "OH(Si), which leaves", "length_ang": 3.727, "bond_order": 0, "charge": -0.88, "hydrogen_bonds_accepted": 1}, {"atoms": "Si2–F1", "group": "F", "length_ang": 1.709, "bond_order": 0.5, "charge": -0.64, "hydrogen_bonds_accepted": 0}, {"atoms": "Si2–F3", "group": "F", "length_ang": 1.638, "bond_order": 0.6, "charge": -0.6, "hydrogen_bonds_accepted": 0}, {"atoms": "Si2–O4", "group": "O(Si)", "length_ang": 1.672, "bond_order": 0.65, "charge": -1.0, "hydrogen_bonds_accepted": 1}, {"atoms": "Si2–F8", "group": "F", "length_ang": 1.68, "bond_order": 0.52, "charge": -0.64, "hydrogen_bonds_accepted": 0}, {"atoms": "Si2–O9", "group": "OH", "length_ang": 1.685, "bond_order": 0.66, "charge": -0.84, "hydrogen_bonds_accepted": 1}], "imaginary_modes_counted_as_real_per_cm": ["7i"]}], "barrier": {"at_25_C_kJ_per_mol": {"ωB97M-V": 42.0, "PBE0-D3(BJ)": 50.4, "r²SCAN-D4": 43.1, "LC-ωPBE-D3(BJ)": 49.0, "CCSD(T)": 53.0, "ωB97M-V in C-PCM": 49.2}, "range_over_the_methods_kJ_per_mol": 11.0, "that_range_as_percent_of_ωB97M-V's_barrier": 26, "by_ωB97M-V_it_runs": "from the separate reactants to saddle 3", "its_parts_by_ωB97M-V_kJ_per_mol": {"energy_in_a_vacuum": -8.7, "the_continuum": -9.1, "zero_point_energy": 6.8, "thermal_enthalpy": 1.4, "minus_T_times_entropy": 51.7}, "the_same_rise_by_the_structures'_B3LYP-D4_kJ_per_mol": 59.7}, "rates": [{"celsius": 25, "barrier_by_ωB97M-V_kJ_per_mol": 42.0, "log10_of_the_rate_per_second_with_1_mol_per_L_of_etchant": {"ωB97M-V": 5.4, "PBE0-D3(BJ)": 4.0, "r²SCAN-D4": 5.2, "LC-ωPBE-D3(BJ)": 4.2, "CCSD(T)": 3.5, "ωB97M-V in C-PCM": 4.2}, "log10_of_the_dilute_rate_constant_from_the_separate_reactants_by_ωB97M-V_L_per_mol_s": 5.4}, {"celsius": 80, "barrier_by_ωB97M-V_kJ_per_mol": 51.7, "log10_of_the_rate_per_second_with_1_mol_per_L_of_etchant": {"ωB97M-V": 5.2, "PBE0-D3(BJ)": 4.0, "r²SCAN-D4": 5.1, "LC-ωPBE-D3(BJ)": 4.2, "CCSD(T)": 3.5, "ωB97M-V in C-PCM": 4.0}}], "another_path": {"mechanism": "associative: the centre takes a new group, and the bond breaks afterwards", "points": ["the reactants' complex", "saddle 1", "intermediate 1", {"point": "saddle 4", "what": "Between the two ends of its descents, Si2–O11 forms and H18 moves from O9 to O6.", "unstable_mode_per_cm": "83i", "that_mode_mostly_changes": ["Si2–O11"], "free_energy_at_25_C_kJ_per_mol": {"PBE0-D3(BJ)": 63.9, "r²SCAN-D4": 50.0, "LC-ωPBE-D3(BJ)": 59.1, "CCSD(T)": 65.6, "ωB97M-V in C-PCM": 69.6}, "energy_without_thermal_terms_by_ωB97M-V_kJ_per_mol": -16.2, "centre": "Si2", "centre's_charge": 1.98, "centre's_neighbours": [{"atoms": "Si2–O6", "group": "O(Si), which leaves", "length_ang": 1.727, "bond_order": 0.58, "charge": -0.96, "hydrogen_bonds_accepted": 1}, {"atoms": "Si2–F1", "group": "F", "length_ang": 1.689, "bond_order": 0.52, "charge": -0.62, "hydrogen_bonds_accepted": 0, "angle_from_the_leaving_atom": 88}, {"atoms": "Si2–F3", "group": "F", "length_ang": 1.683, "bond_order": 0.53, "charge": -0.63, "hydrogen_bonds_accepted": 0, "angle_from_the_leaving_atom": 88}, {"atoms": "Si2–O4", "group": "O(Si)", "length_ang": 1.654, "bond_order": 0.67, "charge": -1.03, "hydrogen_bonds_accepted": 0, "angle_from_the_leaving_atom": 107}, {"atoms": "Si2–F8", "group": "F", "length_ang": 1.657, "bond_order": 0.58, "charge": -0.61, "hydrogen_bonds_accepted": 0, "angle_from_the_leaving_atom": 147}, {"atoms": "Si2–O11", "group": "OH₂", "length_ang": 2.904, "bond_order": 0.07, "charge": -0.79, "hydrogen_bonds_accepted": 0, "angle_from_the_leaving_atom": 75}], "other_changing_bonds": [{"atoms": "O6–H18", "length_ang": 1.453, "bond_order": 0.21}, {"atoms": "O9–H18", "length_ang": 1.053, "bond_order": 0.6}]}, {"point": "intermediate 3", "what": "an adduct", "molecules": "Si₃H₉O₃F₃ + 2 H₂O", "free_energy_at_25_C_kJ_per_mol": {"ωB97M-V": 28.7, "PBE0-D3(BJ)": 42.3, "r²SCAN-D4": 30.9, "LC-ωPBE-D3(BJ)": 33.1, "CCSD(T)": 40.9, "ωB97M-V in C-PCM": 36.7}, "energy_without_thermal_terms_by_ωB97M-V_kJ_per_mol": -47.5, "note": "It's the same molecule as intermediate 5, but for its conformer and any protons away from the centre, with a like group named as the one that leaves. So no saddle need be crossed between them.", "centre": "Si2", "centre's_charge": 1.96, "centre's_neighbours": [{"atoms": "Si2–O6", "group": "OH(Si), which leaves", "length_ang": 1.893, "bond_order": 0.39, "charge": -0.82, "hydrogen_bonds_accepted": 0}, {"atoms": "Si2–F1", "group": "F", "length_ang": 1.674, "bond_order": 0.54, "charge": -0.63, "hydrogen_bonds_accepted": 0, "angle_from_the_leaving_atom": 90}, {"atoms": "Si2–F3", "group": "F", "length_ang": 1.671, "bond_order": 0.54, "charge": -0.63, "hydrogen_bonds_accepted": 0, "angle_from_the_leaving_atom": 86}, {"atoms": "Si2–O4", "group": "O(Si)", "length_ang": 1.705, "bond_order": 0.57, "charge": -1.03, "hydrogen_bonds_accepted": 0, "angle_from_the_leaving_atom": 84}, {"atoms": "Si2–F8", "group": "F", "length_ang": 1.673, "bond_order": 0.54, "charge": -0.62, "hydrogen_bonds_accepted": 0, "angle_from_the_leaving_atom": 176}, {"atoms": "Si2–O9", "group": "OH₂", "length_ang": 1.906, "bond_order": 0.39, "charge": -0.69, "hydrogen_bonds_accepted": 0, "angle_from_the_leaving_atom": 87}]}, {"point": "saddle 5", "what": "Between the two ends of its descents, Si2–O6 breaks.", "unstable_mode_per_cm": "63i", "that_mode_mostly_changes": ["Si2–O6"], "free_energy_at_25_C_kJ_per_mol": {"ωB97M-V": 41.8, "PBE0-D3(BJ)": 52.0, "r²SCAN-D4": 40.6, "LC-ωPBE-D3(BJ)": 48.0, "CCSD(T)": 51.7, "ωB97M-V in C-PCM": 50.0}, "energy_without_thermal_terms_by_ωB97M-V_kJ_per_mol": -25.5, "centre": "Si2", "centre's_charge": 2.02, "centre's_neighbours": [{"atoms": "Si2–O6", "group": "OH(Si), which leaves", "length_ang": 2.958, "bond_order": 0.05, "charge": -0.91, "hydrogen_bonds_accepted": 0}, {"atoms": "Si2–F1", "group": "F", "length_ang": 1.641, "bond_order": 0.59, "charge": -0.59, "hydrogen_bonds_accepted": 0, "angle_from_the_leaving_atom": 70}, {"atoms": "Si2–F3", "group": "F", "length_ang": 1.672, "bond_order": 0.55, "charge": -0.62, "hydrogen_bonds_accepted": 0, "angle_from_the_leaving_atom": 88}, {"atoms": "Si2–O4", "group": "O(Si)", "length_ang": 1.645, "bond_order": 0.69, "charge": -1.03, "hydrogen_bonds_accepted": 0, "angle_from_the_leaving_atom": 74}, {"atoms": "Si2–F8", "group": "F", "length_ang": 1.623, "bond_order": 0.6, "charge": -0.6, "hydrogen_bonds_accepted": 0, "angle_from_the_leaving_atom": 174}, {"atoms": "Si2–O11", "group": "OH₂", "length_ang": 1.846, "bond_order": 0.44, "charge": -0.7, "hydrogen_bonds_accepted": 0, "angle_from_the_leaving_atom": 83}]}, "the products' complex"], "barrier_at_25_C_kJ_per_mol": {"PBE0-D3(BJ)": 63.9, "r²SCAN-D4": 50.0, "LC-ωPBE-D3(BJ)": 59.1, "CCSD(T)": 65.6, "ωB97M-V in C-PCM": 69.6}}, "other_minima": [{"point": "intermediate 4", "what": "an adduct", "molecules": "Si₃H₈O₃F₃⁻ + H₃O⁺ + H₂O", "free_energy_at_25_C_kJ_per_mol": {"ωB97M-V": 41.8, "PBE0-D3(BJ)": 53.0, "r²SCAN-D4": 35.9, "LC-ωPBE-D3(BJ)": 46.0, "CCSD(T)": 58.2, "ωB97M-V in C-PCM": 56.8}, "energy_without_thermal_terms_by_ωB97M-V_kJ_per_mol": -35.5, "centre": "Si2", "centre's_charge": 1.94, "centre's_neighbours": [{"atoms": "Si2–O6", "group": "O(Si), which leaves", "length_ang": 1.718, "bond_order": 0.58, "charge": -1.0, "hydrogen_bonds_accepted": 1}, {"atoms": "Si2–F1", "group": "F", "length_ang": 1.685, "bond_order": 0.53, "charge": -0.63, "hydrogen_bonds_accepted": 0, "angle_from_the_leaving_atom": 96}, {"atoms": "Si2–F3", "group": "F", "length_ang": 1.696, "bond_order": 0.5, "charge": -0.62, "hydrogen_bonds_accepted": 0, "angle_from_the_leaving_atom": 95}, {"atoms": "Si2–O4", "group": "O(Si)", "length_ang": 1.768, "bond_order": 0.52, "charge": -0.97, "hydrogen_bonds_accepted": 1, "angle_from_the_leaving_atom": 96}, {"atoms": "Si2–F8", "group": "F", "length_ang": 1.678, "bond_order": 0.52, "charge": -0.64, "hydrogen_bonds_accepted": 0, "angle_from_the_leaving_atom": 94}, {"atoms": "Si2–O9", "group": "OH₂", "length_ang": 2.034, "bond_order": 0.32, "charge": -0.67, "hydrogen_bonds_accepted": 0, "angle_from_the_leaving_atom": 180}]}, {"point": "intermediate 5", "what": "an adduct", "molecules": "Si₃H₉O₃F₃ + 2 H₂O", "free_energy_at_25_C_kJ_per_mol": {"ωB97M-V": 30.0, "PBE0-D3(BJ)": 44.8, "r²SCAN-D4": 31.6, "LC-ωPBE-D3(BJ)": 35.4, "CCSD(T)": 42.8, "ωB97M-V in C-PCM": 38.3}, "energy_without_thermal_terms_by_ωB97M-V_kJ_per_mol": -44.6, "note": "It's the same molecule as intermediate 3, but for its conformer and any protons away from the centre, with a like group named as the one that leaves. So no saddle need be crossed between them.", "centre": "Si2", "centre's_charge": 1.95, "centre's_neighbours": [{"atoms": "Si2–O6", "group": "O(Si), which leaves", "length_ang": 1.689, "bond_order": 0.61, "charge": -1.04, "hydrogen_bonds_accepted": 0}, {"atoms": "Si2–F1", "group": "F", "length_ang": 1.673, "bond_order": 0.54, "charge": -0.62, "hydrogen_bonds_accepted": 0, "angle_from_the_leaving_atom": 96}, {"atoms": "Si2–F3", "group": "F", "length_ang": 1.672, "bond_order": 0.54, "charge": -0.63, "hydrogen_bonds_accepted": 0, "angle_from_the_leaving_atom": 96}, {"atoms": "Si2–O4", "group": "OH(Si)", "length_ang": 1.902, "bond_order": 0.38, "charge": -0.82, "hydrogen_bonds_accepted": 0, "angle_from_the_leaving_atom": 87}, {"atoms": "Si2–F8", "group": "F", "length_ang": 1.69, "bond_order": 0.51, "charge": -0.62, "hydrogen_bonds_accepted": 0, "angle_from_the_leaving_atom": 168}, {"atoms": "Si2–O9", "group": "OH₂", "length_ang": 1.909, "bond_order": 0.39, "charge": -0.69, "hydrogen_bonds_accepted": 0, "angle_from_the_leaving_atom": 87}]}], "ways_into_side_wells": [{"from": "intermediate 1", "to": "intermediate 5", "point": "saddle 6", "what": "Between the two ends of its descents, Si2–O9 forms, H20 moves from O11 to O10 and H21 moves from O10 to O4.", "unstable_mode_per_cm": "428i", "that_mode_mostly_changes": ["O10–H21", "O4–H21"], "free_energy_at_25_C_kJ_per_mol": {"ωB97M-V": 38.2, "PBE0-D3(BJ)": 49.2, "r²SCAN-D4": 33.6, "LC-ωPBE-D3(BJ)": 43.5, "CCSD(T)": 54.1, "ωB97M-V in C-PCM": 50.5}, "energy_without_thermal_terms_by_ωB97M-V_kJ_per_mol": -25.4, "centre": "Si2", "centre's_charge": 1.96, "centre's_neighbours": [{"atoms": "Si2–O6", "group": "O(Si), which leaves", "length_ang": 1.672, "bond_order": 0.64, "charge": -1.03, "hydrogen_bonds_accepted": 0}, {"atoms": "Si2–F1", "group": "F", "length_ang": 1.672, "bond_order": 0.55, "charge": -0.62, "hydrogen_bonds_accepted": 0, "angle_from_the_leaving_atom": 99}, {"atoms": "Si2–F3", "group": "F", "length_ang": 1.687, "bond_order": 0.51, "charge": -0.61, "hydrogen_bonds_accepted": 0, "angle_from_the_leaving_atom": 98}, {"atoms": "Si2–O4", "group": "OH(Si)", "length_ang": 1.803, "bond_order": 0.48, "charge": -0.89, "hydrogen_bonds_accepted": 0, "angle_from_the_leaving_atom": 97}, {"atoms": "Si2–F8", "group": "F", "length_ang": 1.66, "bond_order": 0.55, "charge": -0.62, "hydrogen_bonds_accepted": 0, "angle_from_the_leaving_atom": 98}, {"atoms": "Si2–O9", "group": "OH₂", "length_ang": 2.212, "bond_order": 0.24, "charge": -0.67, "hydrogen_bonds_accepted": 1, "angle_from_the_leaving_atom": 179}], "other_changing_bonds": [{"atoms": "O4–H21", "length_ang": 1.176, "bond_order": 0.44}, {"atoms": "O10–H21", "length_ang": 1.242, "bond_order": 0.39}, {"atoms": "O11–H20", "length_ang": 1.625, "bond_order": 0.15}], "other_imaginary_modes_counted_as_real_per_cm": ["18i"]}, {"from": "intermediate 3", "to": "intermediate 4", "point": "saddle 7", "what": "Between the two ends of its descents, H23 moves from O6 to O11.", "unstable_mode_per_cm": "538i", "that_mode_mostly_changes": ["O11–H23", "O6–H23"], "free_energy_at_25_C_kJ_per_mol": {"ωB97M-V": 46.4, "PBE0-D3(BJ)": 57.5, "r²SCAN-D4": 41.5, "LC-ωPBE-D3(BJ)": 50.8, "CCSD(T)": 63.5, "ωB97M-V in C-PCM": 59.4}, "energy_without_thermal_terms_by_ωB97M-V_kJ_per_mol": -24.8, "centre": "Si2", "centre's_charge": 1.95, "centre's_neighbours": [{"atoms": "Si2–O6", "group": "OH(Si), which leaves", "length_ang": 1.799, "bond_order": 0.48, "charge": -0.9, "hydrogen_bonds_accepted": 0}, {"atoms": "Si2–F1", "group": "F", "length_ang": 1.682, "bond_order": 0.53, "charge": -0.62, "hydrogen_bonds_accepted": 0, "angle_from_the_leaving_atom": 168}, {"atoms": "Si2–F3", "group": "F", "length_ang": 1.689, "bond_order": 0.52, "charge": -0.61, "hydrogen_bonds_accepted": 0, "angle_from_the_leaving_atom": 86}, {"atoms": "Si2–O4", "group": "O(Si)", "length_ang": 1.683, "bond_order": 0.62, "charge": -1.03, "hydrogen_bonds_accepted": 0, "angle_from_the_leaving_atom": 89}, {"atoms": "Si2–F8", "group": "F", "length_ang": 1.658, "bond_order": 0.56, "charge": -0.62, "hydrogen_bonds_accepted": 0, "angle_from_the_leaving_atom": 95}, {"atoms": "Si2–O9", "group": "OH₂", "length_ang": 2.15, "bond_order": 0.25, "charge": -0.67, "hydrogen_bonds_accepted": 1, "angle_from_the_leaving_atom": 84}], "other_changing_bonds": [{"atoms": "O6–H23", "length_ang": 1.196, "bond_order": 0.42}, {"atoms": "O11–H23", "length_ang": 1.226, "bond_order": 0.4}]}, {"from": "intermediate 3", "to": "intermediate 2", "point": "saddle 8", "what": "Between the two ends of its descents, Si2–O9 breaks.", "unstable_mode_per_cm": "54i", "that_mode_mostly_changes": ["Si2–O9"], "free_energy_at_25_C_kJ_per_mol": {"ωB97M-V": 45.5, "PBE0-D3(BJ)": 54.0, "r²SCAN-D4": 44.2, "LC-ωPBE-D3(BJ)": 49.9, "CCSD(T)": 55.1, "ωB97M-V in C-PCM": 49.3}, "energy_without_thermal_terms_by_ωB97M-V_kJ_per_mol": -19.3, "centre": "Si2", "centre's_charge": 2.02, "centre's_neighbours": [{"atoms": "Si2–O6", "group": "OH(Si), which leaves", "length_ang": 1.835, "bond_order": 0.45, "charge": -0.85, "hydrogen_bonds_accepted": 0}, {"atoms": "Si2–F1", "group": "F", "length_ang": 1.672, "bond_order": 0.55, "charge": -0.61, "hydrogen_bonds_accepted": 0, "angle_from_the_leaving_atom": 170}, {"atoms": "Si2–F3", "group": "F", "length_ang": 1.632, "bond_order": 0.6, "charge": -0.59, "hydrogen_bonds_accepted": 0, "angle_from_the_leaving_atom": 86}, {"atoms": "Si2–O4", "group": "O(Si)", "length_ang": 1.654, "bond_order": 0.67, "charge": -1.01, "hydrogen_bonds_accepted": 0, "angle_from_the_leaving_atom": 85}, {"atoms": "Si2–F8", "group": "F", "length_ang": 1.623, "bond_order": 0.6, "charge": -0.6, "hydrogen_bonds_accepted": 0, "angle_from_the_leaving_atom": 94}, {"atoms": "Si2–O9", "group": "OH₂", "length_ang": 3.043, "bond_order": 0.04, "charge": -0.74, "hydrogen_bonds_accepted": 1, "angle_from_the_leaving_atom": 78}]}], "net_reaction": {"about": "That bond's reaction with the neutral reagent, between separate molecules in the continuum with no explicit water, each at 1 mol/L but for water, which is pure. Against eight measured equilibria, ωB97M-V's net reactions are 28 kJ/mol (109%) too favourable for the four in which HF replaces a borate's OH, and 6 (47%) off on average for the rest. Against the NBS tables (Wagman et al., J. Phys. Chem. Ref. Data 11, Suppl. 2, 1982), ωB97M-V in SMD hydrates a lone HF 14 kJ/mol (43%) too weakly, and a water 4 kJ/mol (16%) too strongly, which by itself makes the side with HF too high.", "smiles": "F + F[Si](F)(O[SiH3])O[SiH3] >> F[Si](F)(F)O[SiH3] + O[SiH3]", "free_energy_at_25_C_kJ_per_mol": {"ωB97M-V": -13.7, "PBE0-D3(BJ)": -11.6, "r²SCAN-D4": -17.3, "LC-ωPBE-D3(BJ)": -9.1, "CCSD(T)": -13.4, "ωB97M-V in C-PCM": -10.6}, "energy_without_thermal_terms_by_ωB97M-V_kJ_per_mol": -11.5}, "other_saddles_or_held_points": {"about": "These are the structures' own B3LYP-D4 energies, with no thermal terms, above the reactants' complex. None is on the paths above.", "list": [{"between": ["intermediate 3", "an adduct"], "is_a_saddle": true, "energy_kJ_per_mol": 32.3, "changing_bonds_ang": ["O–H 1.28", "O–H 1.15", "O–H 1.57"]}, {"between": ["the products' complex", "an adduct"], "is_a_saddle": true, "energy_kJ_per_mol": 40.6, "changing_bonds_ang": ["Si–O 2.97"]}]}, "starts_in_the_search": 9042, "series": ["Si–OSiH₃, with F or OSiH₃ on the centre, in which what changes is the number of OSiH₃ groups on the centre", "Si(OSiH₃)–OSiH₃, with OH or F on the centre, in which what changes is the number of F groups on the centre", "Si(OSiH₃)F₂–OSiH₃ with each etchant"], "structures_ang": {"the separate cluster": ["F 0.261 2.665 0.626", "Si -0.542 1.388 0.104", "F -1.991 1.951 -0.260", "O 0.155 0.840 -1.214", "Si 0.895 -0.224 -2.245", "O -0.681 0.331 1.283", "Si -0.407 -1.057 2.145", "H 0.279 -0.064 -3.579", "H 0.693 -1.600 -1.737", "H 2.336 0.105 -2.293", "H 0.588 -1.880 1.422", "H 0.105 -0.674 3.479", "H -1.691 -1.781 2.269"], "the reactants' complex": ["F 0.562 -3.299 -1.191", "Si 0.452 -1.758 -0.776", "F -0.818 -1.723 0.190", "O 1.773 -1.374 0.026", "Si 3.015 -0.330 0.373", "O 0.171 -0.919 -2.098", "Si 0.174 0.418 -3.075", "F 0.151 1.206 0.144", "O -2.233 1.374 -0.048", "O -2.839 0.095 2.209", "O -0.157 0.283 2.783", "H 3.152 0.656 -0.721", "H 2.731 0.345 1.656", "H 4.245 -1.143 0.487", "H -1.054 1.202 -2.821", "H 1.380 1.229 -2.805", "H 0.187 -0.069 -4.472", "H -0.877 1.286 0.029", "H -2.577 0.898 0.763", "H -2.559 0.877 -0.815", "H -1.908 0.112 2.544", "H -3.354 0.608 2.851", "H 0.091 0.597 1.890", "H 0.291 -0.572 2.875"], "saddle 1": ["F 1.762 0.437 0.774", "Si 1.405 -0.579 -0.415", "F 2.412 -1.780 0.016", "O 1.976 -0.206 -1.870", "Si 1.822 0.894 -3.104", "O -0.019 -1.341 -0.268", "Si -1.561 -1.207 -0.895", "F 0.014 1.163 -0.897", "O -0.858 2.221 1.024", "O -0.918 0.638 3.026", "O -0.254 -1.961 2.552", "H 0.486 0.803 -3.729", "H 2.854 0.517 -4.098", "H 2.089 2.266 -2.620", "H -1.508 -0.851 -2.328", "H -2.356 -0.230 -0.123", "H -2.158 -2.553 -0.736", "H -0.450 1.721 0.105", "H -1.777 2.487 0.851", "H -0.875 1.559 1.816", "H -0.292 0.938 3.704", "H -0.684 -0.313 2.854", "H -0.165 -2.020 1.582", "H -0.945 -2.602 2.781"], "intermediate 1": ["F -2.720 1.069 -1.048", "Si -1.184 0.554 -0.799", "F -1.568 0.243 0.812", "O -0.788 -1.052 -1.034", "Si -0.265 -1.872 -2.384", "O -0.004 1.640 -0.329", "Si 1.010 2.615 -1.217", "F -0.860 0.893 -2.456", "O 0.455 -0.960 3.126", "O 0.698 1.400 2.324", "O -0.455 -2.441 1.324", "H -0.052 -3.270 -1.941", "H -1.289 -1.847 -3.454", "H 1.013 -1.318 -2.885", "H 1.896 1.812 -2.090", "H 1.834 3.340 -0.221", "H 0.243 3.590 -2.023", "H 0.413 1.486 1.381", "H -0.193 -0.956 3.853", "H 0.076 -1.578 2.357", "H 1.622 1.695 2.350", "H 0.558 0.032 2.777", "H -0.611 -1.929 0.492", "H 0.170 -3.145 1.088"], "saddle 2": ["F -0.728 0.114 -1.299", "Si -0.563 -0.068 0.308", "F 0.445 -1.236 0.820", "O -1.273 0.961 1.359", "Si -2.669 1.124 2.235", "O 0.869 1.052 0.229", "Si 1.065 2.511 1.052", "F -1.849 -1.171 0.316", "O 1.720 -2.175 -2.106", "O -0.867 -3.057 -1.613", "O 2.565 0.171 -1.261", "H -2.552 2.394 2.984", "H -2.814 -0.009 3.178", "H -3.837 1.178 1.326", "H 1.055 2.285 2.511", "H 2.394 2.997 0.619", "H 0.018 3.473 0.651", "H -1.350 -2.547 -0.936", "H 2.234 -0.716 -1.614", "H 1.829 -2.287 -3.062", "H 0.790 -2.455 -1.917", "H -0.842 -3.963 -1.269", "H 2.669 0.751 -2.034", "H 1.692 0.673 -0.477"], "intermediate 2": ["F 0.665 2.868 1.531", "Si 0.524 1.263 1.088", "F 0.612 0.776 2.632", "O 1.813 1.294 0.079", "Si 2.933 2.376 -0.488", "O 0.332 -0.508 0.616", "Si 1.229 -1.325 -0.571", "F -0.989 1.509 0.523", "O -2.257 0.184 -1.698", "O -3.143 -2.050 -0.390", "O -1.547 -1.677 1.691", "H 3.749 2.900 0.631", "H 3.791 1.630 -1.435", "H 2.255 3.491 -1.187", "H 2.643 -1.427 -0.164", "H 1.077 -0.654 -1.876", "H 0.608 -2.668 -0.608", "H -0.477 -1.047 1.099", "H -1.580 -0.008 -2.365", "H -1.787 0.675 -1.000", "H -4.089 -1.934 -0.215", "H -2.203 -1.881 0.959", "H -2.875 -1.257 -0.920", "H -1.283 -2.531 2.070"], "saddle 3": ["F 3.118 1.343 0.397", "Si 1.515 1.198 0.605", "F 1.067 1.875 -0.774", "O 1.378 -0.386 0.780", "Si 0.388 -1.639 1.242", "O -0.725 1.192 0.897", "Si -1.590 1.857 2.161", "F 1.385 2.142 1.892", "O 1.364 -2.463 -2.024", "O 0.129 -0.147 -2.873", "O -1.944 0.501 -1.266", "H -0.192 -1.348 2.572", "H -0.684 -1.843 0.246", "H 1.249 -2.838 1.320", "H -1.471 3.333 2.153", "H -1.054 1.317 3.429", "H -3.009 1.467 1.991", "H -1.231 0.923 0.053", "H 0.718 -3.169 -1.864", "H 1.953 -2.826 -2.705", "H 0.755 0.566 -2.670", "H 0.578 -0.973 -2.570", "H -2.483 -0.290 -1.114", "H -1.214 0.209 -1.878"], "the products' complex": ["F -2.934 -1.472 -0.600", "Si -1.531 -0.731 -1.235", "F -2.391 -0.299 -2.560", "O -1.471 0.337 0.050", "Si -2.512 0.575 1.326", "O 1.006 1.383 0.491", "Si 1.157 2.626 1.581", "F -0.151 -0.050 -1.909", "O -0.718 -2.205 -1.169", "O 2.858 -0.410 -0.269", "O 1.797 -2.491 -1.113", "H -2.583 -0.622 2.194", "H -1.933 1.702 2.095", "H -3.863 0.947 0.848", "H 0.251 3.745 1.224", "H 2.569 3.061 1.505", "H 0.845 2.173 2.959", "H 0.110 1.025 0.271", "H -1.211 -2.946 -0.783", "H 2.118 -2.678 -2.013", "H 2.249 -1.579 -0.775", "H 2.179 0.265 0.004", "H 3.389 0.016 -0.961", "H 0.769 -2.374 -1.160"], "saddle 4": ["F 2.515 -0.212 -0.823", "Si 1.047 0.617 -0.720", "F -0.573 1.066 -0.787", "O 1.653 2.010 -0.066", "Si 1.023 3.322 0.694", "O 0.629 -0.417 0.598", "Si 1.651 -1.416 1.465", "F 1.112 0.805 -2.366", "O -1.788 -0.689 1.192", "O -2.744 -1.560 -1.004", "O -0.030 -1.777 -1.964", "H 0.255 4.171 -0.253", "H 2.152 4.110 1.243", "H 0.127 2.911 1.804", "H 2.095 -2.578 0.666", "H 2.815 -0.663 1.982", "H 0.833 -1.897 2.603", "H -0.778 -0.512 0.947", "H -2.250 -1.021 0.333", "H -2.197 0.155 1.454", "H -3.280 -2.368 -0.939", "H -0.002 -1.412 -2.860", "H -3.292 -0.922 -1.492", "H -0.972 -1.723 -1.708"], "intermediate 3": ["F -1.065 -2.319 -0.006", "Si -0.132 -1.129 -0.725", "F -1.409 -0.596 -1.663", "O 1.200 -1.326 0.321", "Si 2.341 -2.464 0.592", "O -0.720 0.116 0.574", "Si 0.043 0.353 2.075", "F 0.453 -2.151 -1.913", "O 0.822 0.310 -1.532", "O -2.575 1.812 -0.112", "O -0.539 2.483 -1.911", "H 2.990 -2.151 1.889", "H 3.376 -2.454 -0.474", "H 1.753 -3.826 0.665", "H 0.071 -0.903 2.843", "H -0.851 1.329 2.743", "H 1.380 0.951 1.905", "H -3.385 1.438 -0.494", "H 1.658 0.521 -1.085", "H -1.491 0.725 0.329", "H -0.070 3.287 -1.637", "H -2.869 2.410 0.594", "H 0.319 1.183 -1.683", "H -1.301 2.402 -1.296"], "saddle 5": ["F -1.125 -2.433 0.466", "Si -1.709 -1.110 -0.309", "F -2.748 -0.829 0.970", "O -1.456 0.492 -0.585", "Si -1.977 1.922 0.047", "O 0.520 -0.335 1.474", "Si 1.480 -1.618 1.884", "F -2.834 -1.684 -1.329", "O 1.324 0.368 -2.169", "O 1.810 1.716 0.159", "O -0.348 -1.402 -1.521", "H -1.658 2.022 1.490", "H -3.439 2.080 -0.147", "H -1.266 2.996 -0.686", "H 2.721 -1.138 2.548", "H 0.713 -2.462 2.825", "H 1.876 -2.417 0.696", "H 0.954 0.428 1.026", "H 1.516 0.930 -1.377", "H 0.964 0.973 -2.836", "H 1.480 2.625 0.239", "H 2.752 1.767 0.391", "H 0.130 -2.247 -1.473", "H 0.320 -0.646 -1.783"], "intermediate 4": ["F 1.541 -0.523 2.264", "Si 0.539 -0.525 0.910", "F 1.736 -1.364 0.049", "O -0.611 -0.882 -0.384", "Si -0.363 -1.777 -1.760", "O 1.007 1.022 0.326", "Si 2.372 1.499 -0.460", "F -0.730 0.076 1.829", "O 0.001 -2.357 1.607", "O -2.525 0.729 -0.498", "O -1.095 2.711 0.039", "H -1.659 -1.766 -2.481", "H 0.672 -1.178 -2.635", "H -0.001 -3.177 -1.441", "H 2.439 0.947 -1.836", "H 2.325 2.979 -0.548", "H 3.597 1.099 0.277", "H -1.313 3.162 0.870", "H 0.309 -2.518 2.516", "H -3.198 0.549 0.182", "H -1.767 -0.003 -0.418", "H -2.039 1.632 -0.254", "H -0.279 2.175 0.227", "H -0.960 -2.509 1.618"], "intermediate 5": ["F -0.013 0.683 2.949", "Si 0.535 0.589 1.371", "F 1.132 2.150 1.356", "O 1.216 0.320 -0.385", "Si 2.785 -0.169 -0.812", "O -0.941 0.969 0.643", "Si -2.483 1.185 1.129", "F 2.031 -0.030 1.857", "O -0.017 -1.239 1.325", "O -0.542 0.292 -2.305", "O -1.381 -1.896 -0.774", "H 2.782 -0.133 -2.291", "H 3.758 0.792 -0.264", "H 3.032 -1.542 -0.331", "H -3.005 -0.002 1.855", "H -2.619 2.370 2.016", "H -3.315 1.403 -0.080", "H -1.156 1.045 -2.320", "H 0.675 -1.894 1.510", "H -1.128 -2.742 -1.177", "H -1.155 -1.209 -1.439", "H -0.188 0.222 -3.206", "H -0.532 -1.544 0.500", "H 0.529 0.382 -1.128"], "saddle 6": ["F 1.760 -0.068 1.985", "Si 0.821 0.202 0.628", "F 1.758 -0.896 -0.244", "O -0.394 0.053 -0.695", "Si -0.114 -0.558 -2.242", "O 1.551 1.603 0.077", "Si 3.017 2.042 -0.498", "F -0.361 0.913 1.551", "O -0.173 -1.643 1.334", "O -2.703 0.596 -0.242", "O -3.001 -1.396 1.426", "H -1.336 -0.214 -3.002", "H 1.064 0.097 -2.842", "H 0.052 -2.026 -2.203", "H 3.208 1.589 -1.899", "H 3.100 3.523 -0.463", "H 4.116 1.479 0.329", "H -2.035 -1.561 1.497", "H 0.048 -2.414 0.783", "H -2.951 -0.101 0.445", "H -1.501 0.369 -0.457", "H -2.800 1.462 0.188", "H -3.291 -1.187 2.327", "H 0.167 -1.867 2.218"], "saddle 7": ["F -0.263 -2.045 1.877", "Si 0.230 -0.521 1.363", "F 1.827 -0.934 1.725", "O -1.260 -0.179 0.657", "Si -2.710 -0.922 0.561", "O 0.919 0.916 0.527", "Si 2.487 1.506 0.694", "F -0.017 0.243 2.813", "O 0.665 -1.539 -0.481", "O -0.584 -0.173 -2.655", "O -0.461 1.964 -1.163", "H -3.629 -0.025 -0.182", "H -3.290 -1.185 1.904", "H -2.618 -2.212 -0.171", "H 2.814 1.709 2.120", "H 3.465 0.609 0.043", "H 2.464 2.807 -0.013", "H -0.583 1.214 -1.831", "H 1.618 -1.625 -0.658", "H 0.033 2.668 -1.615", "H -1.473 -0.524 -2.817", "H -0.194 -0.757 -1.970", "H 0.226 1.459 -0.282", "H 0.334 -2.454 -0.447"], "saddle 8": ["F -0.034 -2.245 1.839", "Si 0.415 -0.709 1.354", "F 1.545 -1.353 0.369", "O -1.144 -0.158 1.403", "Si -2.640 -0.763 1.754", "O 0.790 0.892 0.539", "Si -0.335 2.159 0.364", "F 1.190 -0.307 2.723", "O -0.683 -1.144 -1.450", "O 1.465 -0.213 -2.921", "O 2.736 1.095 -0.980", "H -2.700 -1.225 3.161", "H -2.981 -1.883 0.847", "H -3.598 0.348 1.555", "H 0.476 3.230 -0.260", "H -1.435 1.785 -0.544", "H -0.813 2.596 1.687", "H 2.379 0.579 -1.760", "H -0.939 -2.063 -1.622", "H 3.521 0.614 -0.674", "H 1.916 -0.980 -3.305", "H 0.687 -0.585 -2.437", "H 1.680 0.964 -0.055", "H -1.496 -0.634 -1.587"]}, "run_times": ["search by a learned potential (OrbMol-v2) plus a model of solvation (24 atoms): 893 s on 32 vCPUs (AMD EPYC).", "convergence of saddles, with the descents to their ends, by B3LYP-D4 in C-PCM water, in PySCF, 10 runs (24 atoms): 414 to 1,774 s each on 8 vCPUs (AMD EPYC).", "relaxation of the lowest candidates by B3LYP-D4 in C-PCM water, in PySCF, 8 runs (24 atoms): 220 to 522 s each on 8 vCPUs (AMD EPYC, Intel Xeon).", "vibrations by B3LYP-D4 in C-PCM water, in PySCF, 16 runs (13 to 24 atoms): 110 to 1,106 s each on 16 vCPUs (AMD EPYC, Intel Xeon).", "def2-TZVPD single points in PySCF, in four functionals in SMD water, and in ωB97M-V also in C-PCM and a vacuum, 25 runs (2 to 24 atoms): 11 to 1,253 s each on 4 vCPUs (AMD EPYC, Intel Xeon).", "search by a learned potential (OrbMol-v2) plus a model of solvation, 3 runs (11 to 13 atoms): 125 to 238 s each on 16 vCPUs (AMD EPYC).", "relaxation of the lowest candidates by B3LYP-D4 in C-PCM water, in PySCF, 9 runs (2 to 13 atoms): 12 to 272 s each on 4 vCPUs (AMD EPYC, Intel Xeon).", "vibrations by B3LYP-D4 in C-PCM water, in PySCF, 5 runs (2 to 11 atoms): 7 to 130 s each on 4 vCPUs (AMD EPYC, Intel Xeon).", "search by a learned potential (OrbMol-v2) plus a model of solvation, 3 runs (2 to 9 atoms): 11 to 175 s each on 4 vCPUs (AMD EPYC)."]}